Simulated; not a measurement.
{"formula": "Ag2AlGeS4", "space_group": "I-4", "property": "magnetic ground state among collinear orders", "method": {"name": "r²SCAN", "program": "dft", "known_error": "On insulators without a U in our tests, it told rightly whether a magnet has a net moment or is an antiferromagnet in 124 of 135, missed measured ordered moments by 0.4 μB on average, and gave an order to 9 of 22 that really have none. Its competing phases and elements may have used any of our builds. Put on one zero, their energies agreed within 0.13 meV per atom in nine of ten, but about one magnetic run in fifty ended in another state."}, "notes": ["The moments are spins alone, and a site's is that within a sphere whose radius is about 0.4 of its atom's shortest bond."], "caution": "Some of these results are doubtful; see the notes after them.", "structure": {"cell": {"a": 5.771, "c": 10.757}, "sites": [["Ag", "2a", 0, 0, 0], ["Ag", "2c", 0, 0.5, 0.25], ["Al", "2b", 0, 0, 0.5], ["Ge", "2d", 0, 0.5, 0.75], ["S", "8g", 0.2187, 0.2376, 0.6195]], "relaxed_in": "r²SCAN", "starting_structure": "a calculated one from the Alexandria database"}, "values": {"magnetic_order": "antiferromagnetic", "kind_of_order_is_decided_in_this_method": true, "net_moment_μB_per_formula_unit": 0.0, "site_moments_μB": {"Ge": [0.15, -0.15], "S": [0.1, -0.1]}, "list_of_orders": [{"order": "the ground state's order (spins opposed in half of the Ge–Ge pairs at 5.77 Å and half at 6.75 Å)", "energy_meV_per_magnetic_atom": -2.2}, {"order": "spins opposed in all of the Ge–Ge pairs at 5.77 Å and half at 6.75 Å", "energy_meV_per_magnetic_atom": -0.6}, {"order": "parallel spins", "energy_meV_per_magnetic_atom": 0}, {"order": "spins opposed in none of the Ge–Ge pairs at 5.77 Å and all at 6.75 Å", "energy_meV_per_magnetic_atom": 0.9}]}, "ground_state": {"method": "r²SCAN", "program": "dft", "energy_above_hull_meV_per_atom": 114}, "notes_on_the_results": {"notes": ["By their coarse meshes of k-points, the list's energies can be several meV off.", "Spins are parallel out to 2.42 Å, and opposed in half of the S–S pairs at 3.68 Å and in half at 3.73 Å.", "This is the lowest state found from five collinear starts. The list's distances and energies, per Ge or S atom, are from rougher runs with fewer k-points, on the structure relaxed from parallel spins. With the full k-points, and relaxed only where that promised a gain, this state lies 2.3 meV per Ge or S atom below parallel spins. Relaxing this order promised next to no gain, so its structure is the one to which the parallel start relaxed. The list leaves out the state without moments, which lies at +8.0.", "In r²SCAN, a gap as narrow as this crystal's is often half the real one, or less."]}}